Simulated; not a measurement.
{"conductor": "RhAl (CsCl type)", "space_group": "Pm-3m (221)", "shape": "a free-standing wire along [110]", "atoms_in_the_bare_cut's_repeat": "Al8Rh8", "nominal_diameter_nm_at_r²SCAN's_lattice": 0.8, "series": ["The wires of RhAl (CsCl type) along [110]", "Conductors' bare wires of about 0.8 nm in diameter"], "about": "The ballistic conductance counts the channels that are open along the current, with the atoms at rest. It's the most that this perfect periodic structure could pass, with ideal contacts, and isn't a resistivity: a real line conducts far less once it's longer than a mean free path, and roughness can scatter its surface's states most.", "method": "Plane-wave PAW DFT in VASP, in r²SCAN, PBEsol, RPBE and PBEsol+SOC, at 450 eV, with the datasets Al and Rh_pv, about 11 Å of vacuum and no dipole correction. The structure is r²SCAN's, and in PBEsol and RPBE it's scaled evenly to that method's own bulk volume, without being relaxed again. PBEsol+SOC adds spin–orbit coupling to PBEsol's converged potential, without further self-consistency. The self-consistent run, which gives the work function, has a Gaussian smearing of 0.06 eV, and k-points that span 60 Å or more. In its fixed potential we took the bands and their slopes at 43 k-points in r²SCAN, on a mesh that is 3 times as fine near the Fermi level. Our own script then continued each level linearly across its cell of that mesh, found the chemical potential at 300 K, and averaged the number of open channels over the electrons' energies. The bulk's values are calculated likewise, along the same direction. The nominal diameter and cross-section are those of a cylinder that holds the conductor's atoms at the bulk's mean volume for an atom. The excess energy is at 0 K, over as much of the bulk crystal as its atoms make. 1 fΩ m² is 10⁻¹⁵ Ω m², and one quantum is 77.5 µS.", "structure_found_by": "Of the round cuts of about this diameter through the crystal, we took the one that breaks the fewest bonds for its girth and keeps near the formula, by a count of bonds and not by DFT. It keeps r²SCAN's bulk lattice along its axis, in the shortest repeat. PBEsol relaxed all its atoms, both as cut and from a shaken start with no symmetry. The shaken one ended no lower, to within 6 meV, so r²SCAN then relaxed the other. Longer repeats and other packings weren't searched, so it needn't be the lowest form, and a real wire might reconstruct or break up. r²SCAN's relaxation has 0.1 eV of smearing, and k-points that span 40 Å or more. With those it also tried a start with parallel moments and one with mixed signs. No moment of 0.1 μB stayed that lowers the cell by 3 meV, so the final runs start with no spin. r²SCAN was also searched again with its final run's settings, from parallel and mixed moments, and the lowest settled state is taken if it's over 3 meV lower, in that method alone and with no further relaxation.", "tests": "Our sums gave free electrons' exact conductance within 1% in one, two and three dimensions, but they can miscount at a node or a small gap, usually upwards, unless the mesh there is very fine. Several metals' bulk conductances are within about 1% of those that a second code, our DFT code, gave by another method, and CoSi's and CuAl2's within 3%. A finer mesh moved most tested bulks' by at most about 1%. In six wires, of Cu, Ru, Mo, NiAl, CoSi and NbAs, a cutoff of 600 eV, 5 Å more vacuum or denser k-points in the self-consistent run moved r²SCAN's conductance by at most 1.3%, its excess energy by 0.2% and its work function by 0.09 eV (2%). Two other settings matter more. ", "lab_check": "The conductance hasn't been checked against measurements. The work functions missed our check, on 24 clean faces of ten elements, in films of 1.5 nm or more, against Derry, Kern and Worth's recommended values (as arXiv:1902.07811 quotes them). On average r²SCAN's were 0.28 eV (5.9%) off, PBEsol's 0.20 eV (4.2%) and RPBE's 0.41 eV (8.7%), mostly too low, where our mark was 5%. Their changes between faces were 38 to 43% off, against a mark of 35%, though about 89% had the right sign.", "doubts": ["Some of these results are doubtful; see the notes after them."], "results": {"r²SCAN": {"ballistic_conductance_along": {"[110]": {"in_quanta_of_2e2_over_h": 3.44, "per_area_of_the_cross_section_per_fOhm_m2": 0.532, "the_bulk's_per_fOhm_m2": 0.412, "over_the_bulk's": 1.29, "quanta_with_the_chemical_potential_shifted_by_eV": {"-0.2": 5.61, "-0.1": 3.66, "+0.1": 5.91, "+0.2": 6.96}, "conductivity_over_the_bulk's_if_all_states_had_one_lifetime": 0.984}}, "density_of_states_at_the_chemical_potential_per_eV_and_atom_of_the_conductor": 0.315, "the_bulk's_density_of_states": 0.217, "work_function_eV": 4.28, "excess_energy_eV_per_atom": 1.075, "excess_energy_per_nominal_surface_J_m2": 2.61}, "PBEsol": {"lengths_scaled_by": 0.9982, "ballistic_conductance_along": {"[110]": {"in_quanta_of_2e2_over_h": 3.39, "per_area_of_the_cross_section_per_fOhm_m2": 0.526, "the_bulk's_per_fOhm_m2": 0.423, "over_the_bulk's": 1.24, "quanta_with_the_chemical_potential_shifted_by_eV": {"-0.2": 5.62, "-0.1": 3.6, "+0.1": 5.29, "+0.2": 6.83}, "conductivity_over_the_bulk's_if_all_states_had_one_lifetime": 0.936}}, "density_of_states_at_the_chemical_potential_per_eV_and_atom_of_the_conductor": 0.364, "the_bulk's_density_of_states": 0.233, "work_function_eV": 4.31, "excess_energy_eV_per_atom": 1.105, "excess_energy_per_nominal_surface_J_m2": 2.69}, "RPBE": {"lengths_scaled_by": 1.0138, "ballistic_conductance_along": {"[110]": {"in_quanta_of_2e2_over_h": 3.5, "per_area_of_the_cross_section_per_fOhm_m2": 0.526, "the_bulk's_per_fOhm_m2": 0.42, "over_the_bulk's": 1.25, "quanta_with_the_chemical_potential_shifted_by_eV": {"-0.2": 5.34, "-0.1": 3.45, "+0.1": 4.98, "+0.2": 6.74}, "conductivity_over_the_bulk's_if_all_states_had_one_lifetime": 0.904}}, "density_of_states_at_the_chemical_potential_per_eV_and_atom_of_the_conductor": 0.4, "the_bulk's_density_of_states": 0.254, "work_function_eV": 4.15, "excess_energy_eV_per_atom": 0.908, "excess_energy_per_nominal_surface_J_m2": 2.14}, "PBEsol+SOC": {"lengths_scaled_by": 0.9982, "ballistic_conductance_along": {"[110]": {"in_quanta_of_2e2_over_h": 3.41, "per_area_of_the_cross_section_per_fOhm_m2": 0.528, "the_bulk's_per_fOhm_m2": 0.422, "over_the_bulk's": 1.25, "quanta_with_the_chemical_potential_shifted_by_eV": {"-0.2": 4.22, "-0.1": 3.76, "+0.1": 4.96, "+0.2": 6.39}, "conductivity_over_the_bulk's_if_all_states_had_one_lifetime": 0.883}}, "density_of_states_at_the_chemical_potential_per_eV_and_atom_of_the_conductor": 0.39, "the_bulk's_density_of_states": 0.234}}, "agreement_on_the_conductance_per_area": {"[110]": {"range_across_methods_as_percent_of_their_mean": 1, "it_is": "above the bulk's in every method"}}, "inside_the_wire": {"about": "In r²SCAN. The shares of the conductance along [110] weigh each state by its projections on the atoms' spheres, which favour d orbitals.", "a_bond_joins_atoms_of_the_ideal_cut_within_A": 3.09, "percent_of_the_bulk's_bonds_lost": 34, "mean_change_in_a_bond's_length_percent": -2.0, "widest_distance_across_between_nuclei_A": 6.6, "percent_of_atoms_that_lost_a_bond": 88, "percent_of_the_conductance_on_those": 99}, "structure_in_r²SCAN": {"repeat_A": [[4.2107, 0.0, 0.0]], "currents'_directions": {"[110]": [1.0, 0.0, 0.0]}, "atoms_A": [["Al", 2.105, 3.476, 7.794], ["Al", 0.0, 5.524, 7.794], ["Rh", 0.0, 3.494, 6.237], ["Rh", 0.0, 3.494, 9.351], ["Rh", 2.105, 5.506, 9.351], ["Rh", 2.105, 5.506, 6.237], ["Al", 0.0, 1.438, 7.794], ["Al", 2.105, 3.383, 4.951], ["Al", 2.105, 3.383, 10.638], ["Rh", 2.105, 1.5, 9.225], ["Rh", 2.105, 1.5, 6.364], ["Al", 0.0, 5.617, 4.951], ["Al", 0.0, 5.617, 10.638], ["Al", 2.105, 7.562, 7.794], ["Rh", 0.0, 7.5, 6.364], ["Rh", 0.0, 7.5, 9.225]]}, "notes_on_the_results": {"doubts": ["In r²SCAN and PBEsol the conductance changes by over half within 0.1 eV of the chemical potential, so a small error in the levels would move it much."]}, "run_times": ["r²SCAN relaxation of a bulk crystal, in VASP, 2 runs (2 atoms): 19 to 41 s each on 16 vCPUs (AMD EPYC, Intel Xeon).", "r²SCAN bands of a bulk crystal, in VASP (2 atoms): 330 s on 16 vCPUs (AMD EPYC).", "PBEsol relaxation of a bulk crystal, in VASP, 2 runs (2 atoms): 8 to 13 s each on 16 vCPUs (AMD EPYC).", "PBEsol bands of a bulk crystal, in VASP (2 atoms): 99 s on 16 vCPUs (AMD EPYC).", "RPBE relaxation of a bulk crystal, in VASP, 2 runs (2 atoms): 7 to 17 s each on 16 vCPUs (Intel Xeon).", "RPBE bands of a bulk crystal, in VASP (2 atoms): 109 s on 16 vCPUs (AMD EPYC).", "PBEsol bands with spin–orbit coupling of a bulk crystal, in VASP (2 atoms): 433 s on 16 vCPUs (AMD EPYC).", "PBEsol relaxation of a wire, in VASP, 2 runs (16 atoms): 163 to 179 s each on 32 vCPUs (AMD EPYC).", "r²SCAN relaxation of a wire, in VASP (16 atoms): 207 s on 32 vCPUs (AMD EPYC).", "r²SCAN single point of a wire, in VASP, 4 runs (16 atoms): 242 to 1,956 s each on 32 vCPUs (AMD EPYC, Intel Xeon).", "r²SCAN bands of a wire, in VASP (16 atoms): 854 s on 32 vCPUs (AMD EPYC).", "r²SCAN single point of a bulk crystal, in VASP (2 atoms): 164 s on 16 vCPUs (Intel Xeon).", "PBEsol bands of a wire, in VASP (16 atoms): 388 s on 32 vCPUs (AMD EPYC).", "PBEsol single point of a bulk crystal, in VASP (2 atoms): 84 s on 16 vCPUs (Intel Xeon).", "RPBE bands of a wire, in VASP (16 atoms): 324 s on 32 vCPUs (AMD EPYC).", "RPBE single point of a bulk crystal, in VASP (2 atoms): 78 s on 16 vCPUs (AMD EPYC).", "PBEsol bands with spin–orbit coupling of a wire, in VASP (16 atoms): 1,335 s on 32 vCPUs (AMD EPYC)."]}